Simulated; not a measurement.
{"formula": "TlAgThCl6", "space_group": "P-31c", "property": "relaxed structure and formation energy", "method": {"name": "r²SCAN+rVV10", "program": "our DFT code"}, "notes": ["A learned potential took the relaxation's first steps, and DFT finished it. No distortion of lower symmetry was looked for, except any that an order of spins or orbitals brings, so the crystal may be unstable against one.", "The values with spin–orbit coupling rest on a further run, with no atom moved. All the others leave it out. In our tests on ThN and ThTe, the coupling raised the formation energy by 0.01 eV per atom in our DFT code, but by 0.06 and 0.03 in VASP.", "The hull is built from a list of measured and predicted phases of these elements, in the same method. Most of those were relaxed by a learned potential and then loosely by DFT, which in a few left the potential's cell as it was.", "In our tests the cohesive energies of 22 transition metals missed by 0.4 eV per atom on average, and a compound carries its elements' errors in proportion.", "In our tests the cohesive energies of Th to Cm missed by up to 1 eV per atom.", "Without spin–orbit coupling, which lowers free atoms of Tl, Pb, Bi and Po, the cohesive energy is too high.", "The formation energy is relative to hcp Tl, fcc Ag, fcc Th and Cl₂ molecules.", "Our list of phases has no other structure of this formula, so none was compared.", "Thorium has no stable isotope, so this crystal is radioactive.", "r²SCAN+rVV10 puts Cu's and Ag's filled d levels too high, so such a compound's gap is typically 1 to 2 eV too narrow, and can close.", "With spin–orbit coupling a gap in r²SCAN+rVV10 is usually too narrow, so it needn't be nearer the real one than the gap without."], "values": {"formation_energy_eV_per_atom": -1.809, "energy_above_hull_meV_per_atom": 72, "cohesive_energy_eV_per_atom": 4.0, "band_gap_eV": 3.69, "gap_is_direct": false, "least_direct_gap_eV": 3.71, "density_g_per_cm3": 4.39, "volume_Å3_per_atom": 31.84, "magnetic_order": "none", "formation_energy_with_spin_orbit_eV_per_atom": -1.787, "band_gap_with_spin_orbit_eV": 3.54, "least_direct_gap_with_spin_orbit_eV": 3.54, "dimensions_of_bonding": 3, "is_polar": false, "nearest_neighbours_Å": {"Th–Cl": 2.7, "Ag–Cl": 2.74, "Tl–Cl": 3.14}, "neighbours": {"Tl": "6 Cl at 3.14 Å [TlCl₆ octahedron]", "Ag": "6 Cl at 2.74 Å [AgCl₆ octahedron, angles 84 to 96°]", "Th": "6 Cl at 2.70 Å [ThCl₆ octahedron, angles 86 to 96°]", "Cl": "1 Th at 2.70 Å, 1 Ag at 2.74 Å and 1 Tl at 3.14 Å"}, "lowest_mixture_of_other_formulas": [{"formula": "Tl2ThCl6", "space_group": "C2/c", "share_of_atoms": 0.5, "formation_energy_eV_per_atom": -2.025, "structure_is_by_analogy": true}, {"formula": "ThCl4", "space_group": "I4_1/a", "share_of_atoms": 0.278, "formation_energy_eV_per_atom": -2.589, "structure_is_from": "the Materials Project"}, {"formula": "AgCl", "space_group": "Fm-3m", "share_of_atoms": 0.222, "formation_energy_eV_per_atom": -0.673, "structure_is_from": "the Materials Project"}], "energy_above_that_mixture_meV_per_atom": 72}, "structure": {"cell": {"a": 6.956, "c": 13.675}, "sites": [["Tl", "2b", 0, 0, 0], ["Ag", "2c", "1/3", "2/3", 0.25], ["Th", "2d", "2/3", "1/3", 0.25], ["Cl", "12i", 0.0053, 0.368, 0.6346]], "relaxed_in": "r²SCAN+rVV10", "before_relaxation": {"source": "a calculated one from the Alexandria database", "space_group": "P-31c", "cell": {"a": 7.066, "c": 14.322}, "sites": [["Tl", "2b", 0, 0, 0], ["Ag", "2c", "1/3", "2/3", 0.25], ["Th", "2d", "2/3", "1/3", 0.25], ["Cl", "12i", 0.0111, 0.367, 0.6403]]}}, "notes_on_the_results": {"notes": ["Through its 6 Cl, Tl shares corners with 6 Ag and 6 Th. Through its 6 Cl, Ag shares edges with 3 Th, and corners with 6 Tl. Through its 6 Cl, Th shares edges with 3 Ag, and corners with 6 Tl.", "No moments survive from a start with parallel spins.", "The band gap is indirect, from a point near k = (0.33, 0.33, 0.44) to Γ. The least direct gap lies at a point near k = (0.33, 0.33, 0.44). Here k is in the reciprocal axes of the conventional cell."], "on_the_method": {"known_error": "On compounds with a large volume per atom in our tests, it missed measured formation enthalpies by 0.06 eV per atom and volumes by 1.7% on average. Its competing phases and elements may have used any of our builds. Put on one zero, their energies agreed within 0.13 meV per atom in nine of ten, but about one magnetic run in fifty ended in another state."}}, "run_times": {"relaxation_and_ground_state": ["The learned potential PET-MAD, first guess at the structure, which DFT may not use (18 atoms): 15 s on 4 vCPUs (AMD EPYC).", "Our DFT code, r²SCAN+rVV10 single point (18 atoms, 32 k-points, spin-polarised): 13 s on 16 vCPUs (Intel Xeon).", "Our DFT code, r²SCAN+rVV10 single point (18 atoms, 12 k-points): 16 s on 4 vCPUs (Intel Xeon).", "Our DFT code, r²SCAN+rVV10 relaxation, 2 runs (18 atoms): 17 s (75 k-points, 2 steps) and 18 s (32 k-points, 7 steps) on 16 vCPUs (Intel Xeon).", "Our DFT code, r²SCAN+rVV10 single point with band energies, 2 runs (18 atoms, 32 k-points): 16 s (bands at 29 k-points) and 18 s (bands at 13 k-points) on 16 vCPUs (Intel Xeon).", "Our DFT code, r²SCAN+rVV10+SOC single point with band energies, 2 runs (18 atoms, 12 k-points): 17 s (bands at 10 k-points) and 29 s (with a search for the band edges over many further k-points) on 16 vCPUs.", "Together these used 36 vCPU-minutes."]}}